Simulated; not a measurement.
{"formula": "Ag2MgSnSe4", "space_group": "I-4", "property": "point defect", "of": {"defect": "Sn vacancy"}, "method": {"name": "r²SCAN+rVV10 supercell at one k-point, searched from several starting structures in PBEsol, corrected for its size, and set against HSE06's band edges", "program": "VASP 6.6.1, with our DFT code for the band edges and the permittivity, and pydefect 0.10.1 for the correction"}, "notes": ["The remaining notes are on the crystal's structure and ground state.", "r²SCAN+rVV10 puts Cu's and Ag's filled d levels too high, so such a compound's gap is typically 0.6 to 1.1 eV too narrow, and can close."], "caution": "Some of these results are doubtful; see the notes after them.", "values": {"host_band_gap_eV": 1.3, "stable_charges": [2, 1, -1], "further_charges_may_be_stable": true, "transition_levels": [{"charges": "+2/+1", "above_valence_band_eV": 0.36, "below_conduction_band_eV": 0.94}, {"charges": "+1/-1", "above_valence_band_eV": 0.84, "below_conduction_band_eV": 0.46}], "formation_energy_with_fermi_level_at_valence_band_top_eV": {"+2": 1.77, "+1": 2.13, "0": 2.99, "-1": 3.81, "-2": 5.13, "-3": 6.71}, "formation_energy_with_fermi_level_in_mid_gap_eV": 2.78, "growth_for_these_energies": {"favours_the_defect": "most", "chemical_potentials_from_elements_at_0_K_eV": {"Sn": -1.2}, "in_equilibrium_with": ["the phases into which the crystal would decompose, in its place", "solid MgSe from the Materials Project", "solid SnSe₂ from the Materials Project", "solid MgSe₂ from the Materials Project"]}, "opposite_growth": {"chemical_potentials_from_elements_at_0_K_eV": {"Sn": -0.95}, "in_equilibrium_with": ["the phases into which the crystal would decompose, in its place", "solid SnSe₂ from the Materials Project", "solid Ag₈SnSe₆ from the Materials Project", "solid AgSnSe₂ from the Materials Project"], "adds_to_formation_energy_eV": 0.25}, "unpaired_electrons": {"+2": 0, "+1": 1, "-1": 1}, "capture_of_a_carrier": {"charge_before": -1, "captures": "hole", "zero_phonon_line_eV": 0.82, "relaxation_energy_eV": 0.13, "mean_phonon_energy_meV": null, "huang_rhys_factor": null, "classical_barrier_to_nonradiative_capture_eV": null, "emission_peak_if_radiative_eV": 0.69, "emission_width_at_300_K_eV": 0.19}}, "structure": {"cell": {"a": 6.075, "c": 11.688}, "sites": [["Ag", "2a", 0, 0, 0], ["Ag", "2c", 0, 0.5, 0.25], ["Mg", "2b", 0, 0, 0.5], ["Sn", "2d", 0, 0.5, 0.75], ["Se", "8g", 0.2378, 0.2527, 0.6245]], "relaxed_in": "r²SCAN+rVV10", "starting_structure": "a calculated one from the Alexandria database"}, "ground_state": {"method": "r²SCAN+rVV10", "program": "our DFT code", "energy_above_hull_meV_per_atom": 19, "magnetic_order": "none"}, "notes_on_the_results": {"notes": ["Charges from +4 to −4 were calculated, in a supercell of 48 atoms whose images lie 11.2 Å apart. There, at one mean-value k-point, away from Γ, VASP relaxed 56 defect structures with PBEsol, and then, with r²SCAN+rVV10, the best at each charge that the defect held. A relaxation stops, often at its first step in the second functional, once it is predicted to gain under 4 meV more in the first or 8 meV in the second, and that gain is counted. One that runs out of steps may have up to 50 meV left. The size correction (after Kumagai and Oba) uses a static permittivity taken as 9.8. In our DFT code's perturbation theory with r²SCAN a polar vibration is too near zero in frequency to fix the permittivity, and that vibration is taken as real and very soft.", "Aligned by the mean electrostatic potential, HSE06's valence-band top lies 0.37 eV below r²SCAN+rVV10's, and its conduction-band bottom 0.22 eV above r²SCAN+rVV10's, whose gap is 0.71 eV with the supercell's settings. These values leave out spin–orbit coupling, which narrows the ground state's gap by 0.03 eV. Unless it is said below, a deep level stays put while those edges move, so its depth changes by that edge's shift.", "The level (+1/−1) takes more than one electron at once, but there the charge 0 lies 0.02 eV higher, so near that a negative U isn't shown.", "At a charge of −1, with one unpaired electron and 48% of the atoms' spin on two Se and one Ag, its 4 nearest Se (at first 2.55 Å away) move about 0.5 Å inwards, and two Se have formed a bond of 2.40 Å. At a charge of +1, with one unpaired electron and 79% of the atoms' spin on four Se, one Se atom nearby moves 2.7 Å, into the empty site, and then has 3 Se at 2.48 to 2.55 Å. At a charge of +2, one Se atom nearby moves 2.5 Å, into the empty site, and then has 3 Se at 2.40 to 2.43 Å.", "These energies put the crystal 19 meV per atom above its competing phases of other formulas, which is within the functional's error, so it is taken as level with them, which narrows the chemical potentials' range or fixes them.", "At a charge of −1 the defect can capture a hole from the valence-band top, which frees 0.82 eV. The atoms then move, by 4.0 amu^½ Å in mass-weighted distance, and give 0.13 eV to phonons, so the emission peaks at 0.69 eV. Of that relaxation, 0.05 eV is the correction for the cell's size, mostly for the ions' polarisation beyond it. The motion and its forces are only those within the cell. They relax too little within the cell for the phonons' energy to be told from noise, but by a classical estimate the band is 0.19 eV wide at half its height at 300 K. As it came, that energy is 17 meV, for a Huang–Rhys factor of 7.6, which is only for information. The two states' parabolas cross 0.90 eV up, which is the classical barrier to capture without light. Any error in HSE06's gap passes into these energies. This capture is at the level (0/−1), 0.82 eV above the valence-band top and 0.48 eV below the conduction-band bottom. That isn't among the levels above, since the state at a charge of 0 misses being stable by 0.02 eV where it comes nearest. In that state, one Se atom nearby moves 1.0 Å, and then has 1 Se at 2.37 Å, 1 Mg at 2.59 Å and 1 Ag at 2.63 Å, while 3 other Se atoms move 0.6 to 1.0 Å. With so little relaxation the barrier can't be told from noise either. In our tests in GaN, this method's emission peaks were 0.15 to 0.9 eV too low.", "At a charge of +3, +2, 0, −1 and −2 at least one starting structure didn't settle, or rearranged the whole cell, and is left out. At a charge of −2 or above, the vacancy's holes can bond the anions around it in many ways. So further starting structures brought those anions together, or moved one towards the empty site. The most promising new structures, if any, were also relaxed in r²SCAN+rVV10, and count where it finds them clearly lower. A still lower one isn't ruled out.", "With the Fermi level at the valence-band top, the formation energy is 4.05 eV at a charge of +4 and 8.76 eV at −4. By these runs those charges are never stable, and in a larger cell the defect may not keep them.", "The size correction reaches 2.5 eV, so the energy at a charge of −3 is less sure. The level (+2/+1) lies inside r²SCAN's own valence band, and would leave the gap if it moved with that edge to HSE06's. At a charge of +1 and +2 it has in effect become Se on Sn's site beside a vacancy of Se. No barrier to that change was calculated, so a plain vacancy may persist, with other levels. Only the nearest neighbours are listed, so longer bonds may be left out."], "on_the_method": {"known_error": "This sort of defect wasn't checked systematically, but donors' levels deeper than 0.1 eV were 0.4 eV from measured ones on average, and anion vacancies' 0.6 eV; formation energies were 0.5 eV off for Schottky and Frenkel pairs, nearly all in halides, and a like calculation of neutral oxygen vacancies was 0.8 eV off."}}, "run_times": {"this_property": ["Our DFT code, r²SCAN single point, 2 runs (8 atoms): 9 s (4×4×4 k-mesh) and 19 s (200 k-points) on 4 vCPUs (AMD EPYC).", "Our DFT code, r²SCAN single point with band energies, 2 runs (8 atoms, 5×5×5 k-mesh): 14 s (bands at 3 k-points) and 29 s (bands at 97 k-points) on 4 vCPUs (AMD EPYC).", "Our DFT code, HSE06 single point (8 atoms, 75 k-points): 37 s on 16 vCPUs (Intel Xeon).", "Our DFT code, r²SCAN single point with band energies (8 atoms, 5×5×5 k-mesh, bands at 4 k-points): 18 s on 4 vCPUs (Intel Xeon).", "Our DFT code, r²SCAN DFPT Γ-point phonons, permittivity and Born charges with their ground state (8 atoms, 200 k-points, further k-points of its own for the field's response): 1.7 min on 16 vCPUs (Intel Xeon).", "pydefect, finite-size charge corrections, 61 runs: 2 to 3 s each on 4 vCPUs, summing to 2.6 min.", "Its runs, timed or not, include those on the perfect crystal, and any on an element, but not those behind its hull of competing phases."]}}